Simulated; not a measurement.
{"material": "amorphous SiO₂/largely crystalline HfO₂ with an oxide layer of 75% Ba and 25% W", "family": "dipole layers between amorphous silica and largely crystalline hafnia", "design": {"dopant": "W", "codopant": "Ba", "share": 75}, "added_cations_1e14_per_cm2": {"Ba": 5.44, "W": 1.81}, "method": "Learned potentials made this structure. NEP89 quenched the two films, and PET-MAD relaxed them, and then, with every mass set to 25 u, melted the middle of the stack at 5000 K, held it at 3200 K for 4.5 ps, cooled it to 1400 K in 9 ps and then to 100 K, and relaxed it. r²SCAN at 500 eV (PAW, Γ point, dipole correction) then relaxed it for up to 12 steps, towards 0.12 eV/Å. Atoms tagged 0 stayed where the potentials put them, and those tagged 2 moved as one body. The undoped stacks' and crystalline oxides' values were calculated beforehand in the DFT code, with the same PAW files. A threshold shift is the vacuum step of a blank, which is the same stack with a layer of HfO₂, less this stack's.", "check_against_measurements": "This method missed its check: for six elements, differences between mean shifts were 0.32 V off, where 0.25 was allowed and predicting no change gives 0.44. That supports a large change's direction, and not its size. The other quantities are unchecked. No measured shift was compared for Ba. No measured shift was compared for W.", "limits": "There is no silicon channel, gate metal or fixed charge, and the layer was put at the interface by hand. The potentials have no explicit long-range electrostatics. PET-MAD's energies favour large dipoles more than r²SCAN's do, so it probably exaggerates differences between layers. The slab's free faces can set its gap. The melt's height is fixed by an assumed volume for each oxide, which the added thickness mostly repeats.", "note": "This is one small glass. Its step scatters from glass to glass by 0.6 to 1.2 V, depending on the layer, so only the mean of many is a prediction. A state's shares are as the DFT code divides it among the atoms, and another division would give other shares.", "zero_of_the_shifts": "The blank only adds HfO₂ to HfO₂, which should shift nothing, yet its vacuum step lies 0.26 ± 0.05 V from that of the stack with no layer, for an unknown cause. So the zero of these shifts is unsure by about that much, and those from the blank were mostly more negative than the measured ones.", "threshold_shift_of_all_cells_V": {"mean": -1.109, "standard_error": 0.077, "cells": 126, "mean_from_the_stack_with_no_layer": -0.844}, "r2SCAN": {"vacuum_step_hafnia_less_silica_eV": -0.55, "slab_gap_eV": 4.28, "highest_filled_state_shares": {"O": 0.95, "Si": 0.0, "Hf": 0.04, "Ba": 0.0, "W": 0.0}, "lowest_empty_state_shares": {"O": 0.46, "Si": 0.01, "Hf": 0.04, "Ba": 0.1, "W": 0.39}, "threshold_shift_V": -1.058, "largest_force_left_eV_per_angstrom": 0.265, "dopants": {"Ba": {"effective_coordination_number": 5.7, "oxygen_bond_angstrom": 2.698, "share_of_its_oxygens_on_Si": 0.24, "share_of_its_oxygens_on_Hf": 0.52}, "W": {"effective_coordination_number": 3.97, "oxygen_bond_angstrom": 1.776, "share_of_its_oxygens_on_Si": 0.0, "share_of_its_oxygens_on_Hf": 0.25}}, "Si_O_Si_bridges": 46, "oxygens_on_one_Si": 4, "O_O_bonds": 0}, "structure_from_the_learned_potentials": {"cell_angstrom": [10.5, 10.5, 30.0], "elements": "O O O Si O Si O Si O O O Si Si O Si O Si O O Si O O O Si Si O O O Si Si O Si O Si O Si O Si O Si O O Si O Si O O O O Si O O O O O O O O O O Si O Si O Si O O O O O Si O Hf Hf O Hf O O O O O O Hf O Hf Hf O Hf O Hf O O O O O Hf Hf Hf O O Hf O Hf O O O O Hf Hf O O O Hf O O O Hf O O Hf O O O Hf O O O O O O Hf O Hf O O O Hf O O Hf O O Hf O O O O O O Ba Ba O O O O W Ba Ba O Ba O W O Ba", "tags": "11101001101000111110100100000011100101010110010010110101001111001000111022211212212212111122111211121212112121212212112221222121211121221212122111111111111111111111", "positions_angstrom": [[2.632, 5.683, 9.948], [4.238, 1.748, 12.176], [4.403, 0.788, 9.863], [3.048, 6.274, 8.517], [5.714, 5.803, 9.845], [3.704, 4.766, 6.052], [3.866, 1.414, 7.562], [4.485, 0.224, 12.798], [5.762, 7.689, 17.054], [5.513, 8.206, 5.437], [6.43, 4.891, 12.163], [8.765, 9.824, 6.37], [5.03, 0.634, 8.379], [2.208, 0.648, 5.614], [2.035, 9.147, 11.636], [5.738, 9.963, 11.998], [5.635, 7.206, 9.057], [8.221, 8.677, 11.717], [8.458, 1.631, 9.915], [8.962, 6.721, 6.561], [3.967, 5.653, 12.271], [8.94, 5.704, 7.841], [10.147, 10.12, 5.526], [2.574, 6.105, 11.529], [7.987, 1.631, 8.357], [7.657, 6.452, 5.591], [0.04, 3.918, 8.998], [5.44, 9.821, 7.488], [5.764, 9.775, 5.881], [8.961, 4.293, 8.638], [3.018, 9.978, 12.635], [6.56, 8.639, 11.575], [0.689, 1.399, 9.048], [3.611, 1.467, 5.962], [2.461, 5.691, 5.449], [5.399, 5.98, 12.92], [8.666, 0.412, 7.56], [9.004, 1.922, 11.433], [1.766, 6.825, 7.696], [0.792, 10.286, 9.141], [6.324, 6.992, 7.635], [7.898, 4.411, 9.941], [4.043, 2.212, 10.621], [6.371, 1.542, 8.43], [6.106, 6.777, 6.029], [9.362, 0.471, 12.068], [8.414, 3.063, 7.708], [5.112, 5.533, 5.626], [1.967, 9.899, 10.192], [1.471, 6.856, 6.087], [6.282, 8.347, 9.998], [9.949, 9.615, 9.82], [4.819, 0.511, 5.286], [1.279, 5.564, 12.221], [8.879, 8.308, 6.966], [5.248, 3.304, 10.34], [3.632, 4.993, 7.673], [3.628, 3.132, 5.64], [2.726, 7.727, 11.496], [10.484, 2.707, 11.253], [9.603, 9.526, 11.417], [6.057, 7.434, 12.54], [1.202, 9.896, 6.032], [1.726, 8.403, 5.552], [6.328, 4.5, 10.555], [1.096, 9.805, 7.636], [4.09, 7.516, 8.716], [7.354, 10.024, 5.553], [8.093, 2.772, 12.391], [2.522, 2.795, 10.259], [0.895, 2.763, 9.891], [10.402, 6.494, 5.819], [4.138, 9.382, 24.28], [9.395, 9.377, 24.293], [5.285, 0.629, 24.714], [3.115, 9.323, 20.494], [1.952, 5.525, 18.874], [0.359, 2.377, 22.896], [4.193, 4.141, 20.422], [5.61, 5.881, 22.896], [5.281, 4.132, 24.71], [1.88, 7.632, 20.955], [4.134, 5.879, 24.28], [8.141, 2.377, 22.71], [5.538, 0.634, 18.993], [1.476, 0.629, 23.178], [6.861, 4.123, 21.133], [4.596, 6.233, 16.428], [6.832, 0.574, 21.024], [8.152, 5.696, 20.575], [0.362, 9.379, 22.897], [8.136, 5.881, 22.709], [9.253, 3.799, 20.41], [9.306, 0.922, 20.547], [7.358, 4.118, 16.918], [1.471, 7.628, 23.174], [5.442, 4.099, 18.778], [3.038, 2.371, 20.493], [4.43, 7.601, 20.751], [2.845, 0.634, 24.653], [0.457, 0.451, 19.46], [0.038, 7.624, 24.708], [3.13, 5.977, 20.476], [5.28, 7.63, 24.711], [4.123, 2.293, 18.7], [4.143, 0.66, 20.64], [8.099, 0.63, 24.671], [5.776, 7.652, 19.192], [4.135, 2.379, 24.282], [1.939, 9.744, 18.802], [2.884, 5.876, 22.691], [1.664, 0.581, 21.076], [1.472, 4.127, 23.175], [2.89, 9.39, 22.693], [4.674, 4.243, 16.901], [5.616, 9.382, 22.901], [7.89, 2.372, 20.649], [1.353, 1.227, 15.412], [2.841, 4.13, 24.649], [9.393, 2.375, 24.292], [0.356, 5.876, 22.892], [7.279, 7.644, 20.902], [8.096, 7.63, 24.666], [6.726, 4.13, 23.192], [0.038, 4.126, 24.71], [7.047, 9.451, 18.934], [2.888, 2.377, 22.692], [1.701, 4.201, 21.103], [2.842, 7.631, 24.643], [1.384, 2.439, 19.187], [8.242, 9.543, 20.54], [10.333, 4.274, 17.424], [9.39, 5.875, 24.291], [5.635, 0.515, 17.054], [8.095, 4.128, 24.666], [8.145, 9.387, 22.71], [0.447, 4.38, 19.518], [0.042, 0.626, 24.713], [9.84, 6.111, 19.657], [6.73, 0.63, 23.195], [4.478, 9.292, 18.918], [5.615, 2.379, 22.902], [6.725, 7.63, 23.192], [4.439, 6.11, 18.67], [2.953, 7.134, 16.197], [5.393, 5.784, 14.512], [9.088, 4.447, 14.794], [8.821, 6.654, 16.58], [0.463, 8.943, 12.136], [3.517, 9.736, 16.34], [0.656, 7.564, 17.914], [6.711, 2.431, 19.03], [10.208, 9.378, 15.947], [6.866, 5.749, 19.068], [10.07, 1.122, 17.65], [8.88, 4.893, 16.485], [2.393, 3.204, 16.864], [6.523, 2.678, 14.553], [8.763, 1.184, 15.138], [9.439, 5.155, 12.345], [9.872, 9.208, 19.505], [10.247, 0.639, 15.94], [4.932, 0.366, 14.315], [7.306, 9.361, 16.14]]}, "structure_after_r2SCAN": {"cell_angstrom": [10.5, 10.5, 30.0], "elements": "O O O Si O Si O Si O O O Si Si O Si O Si O O Si O O O Si Si O O O Si Si O Si O Si O Si O Si O Si O O Si O Si O O O O Si O O O O O O O O O O Si O Si O Si O O O O O Si O Hf Hf O Hf O O O O O O Hf O Hf Hf O Hf O Hf O O O O O Hf Hf Hf O O Hf O Hf O O O O Hf Hf O O O Hf O O O Hf O O Hf O O O Hf O O O O O O Hf O Hf O O O Hf O O Hf O O Hf O O O O O O Ba Ba O O O O W Ba Ba O Ba O W O Ba", "tags": "11101001101000111110100100000011100101010110010010110101001111001000111022211212212212111122111211121212112121212212112221222121211121221212122111111111111111111111", "positions_angstrom": [[2.661, 5.678, 9.953], [4.169, 1.768, 12.134], [4.399, 0.775, 9.857], [3.048, 6.274, 8.517], [5.71, 5.787, 9.761], [3.704, 4.766, 6.052], [3.866, 1.414, 7.562], [4.399, 0.293, 12.829], [6.494, 7.028, 16.827], [5.513, 8.206, 5.437], [6.545, 4.912, 11.992], [8.765, 9.824, 6.37], [5.03, 0.634, 8.379], [2.208, 0.648, 5.614], [2.028, 9.084, 11.636], [5.724, 9.985, 12.143], [5.632, 7.224, 9.057], [8.182, 8.699, 11.719], [8.46, 1.614, 9.904], [8.962, 6.721, 6.561], [4.027, 5.593, 12.285], [8.94, 5.704, 7.841], [10.147, 10.12, 5.526], [2.607, 6.03, 11.557], [7.987, 1.631, 8.357], [7.657, 6.452, 5.591], [0.04, 3.918, 8.998], [5.44, 9.821, 7.488], [5.764, 9.775, 5.881], [8.961, 4.293, 8.638], [3.014, 9.948, 12.592], [6.517, 8.663, 11.618], [0.68, 1.365, 9.09], [3.611, 1.467, 5.962], [2.461, 5.691, 5.449], [5.515, 5.882, 12.827], [8.666, 0.412, 7.56], [9.01, 1.899, 11.416], [1.766, 6.825, 7.696], [0.788, 10.251, 9.15], [6.324, 6.992, 7.635], [7.904, 4.378, 9.9], [4.023, 2.217, 10.587], [6.371, 1.542, 8.43], [6.106, 6.777, 6.029], [9.408, 0.45, 12.01], [8.414, 3.063, 7.708], [5.112, 5.533, 5.626], [1.963, 9.799, 10.171], [1.471, 6.856, 6.087], [6.223, 8.373, 10.035], [9.936, 9.56, 9.792], [4.819, 0.511, 5.286], [1.323, 5.42, 12.213], [8.879, 8.308, 6.966], [5.224, 3.303, 10.276], [3.632, 4.993, 7.673], [3.628, 3.132, 5.64], [2.713, 7.656, 11.577], [10.466, 2.715, 11.245], [9.592, 9.49, 11.392], [6.026, 7.426, 12.547], [1.202, 9.896, 6.032], [1.726, 8.403, 5.552], [6.331, 4.481, 10.448], [1.096, 9.805, 7.636], [4.09, 7.516, 8.716], [7.354, 10.024, 5.553], [8.071, 2.686, 12.396], [2.508, 2.799, 10.222], [0.883, 2.76, 9.888], [10.402, 6.494, 5.819], [4.928, 8.678, 23.908], [10.185, 8.674, 23.92], [6.075, -0.074, 24.342], [3.87, 8.65, 20.152], [2.74, 4.87, 18.551], [1.148, 1.674, 22.524], [4.974, 3.415, 20.121], [6.4, 5.177, 22.523], [6.071, 3.428, 24.337], [2.632, 6.948, 20.59], [4.924, 5.175, 23.908], [8.931, 1.674, 22.337], [6.349, -0.059, 18.679], [2.266, -0.074, 22.806], [7.662, 3.416, 20.728], [5.26, 5.591, 16.311], [7.658, -0.115, 20.652], [8.973, 4.982, 20.185], [1.151, 8.675, 22.525], [8.926, 5.177, 22.336], [10.106, 3.108, 20.074], [10.142, 0.213, 20.17], [8.332, 3.36, 16.739], [2.26, 6.924, 22.802], [6.265, 3.394, 18.544], [3.822, 1.664, 20.125], [5.195, 6.929, 20.486], [3.634, -0.07, 24.281], [1.251, -0.219, 19.008], [0.828, 6.92, 24.335], [3.891, 5.28, 20.159], [6.07, 6.926, 24.339], [4.953, 1.572, 18.354], [4.944, -0.029, 20.312], [8.889, -0.074, 24.299], [6.545, 6.963, 18.969], [4.925, 1.675, 23.91], [2.734, 9.065, 18.414], [3.674, 5.172, 22.319], [2.432, -0.131, 20.676], [2.262, 3.424, 22.803], [3.679, 8.686, 22.32], [5.562, 3.562, 16.619], [6.406, 8.678, 22.528], [8.743, 1.678, 20.285], [1.69, 0.998, 14.692], [3.631, 3.427, 24.276], [10.182, 1.671, 23.92], [1.146, 5.172, 22.52], [8.103, 6.938, 20.555], [8.885, 6.926, 24.293], [7.516, 3.426, 22.819], [0.828, 3.422, 24.338], [7.807, 8.732, 18.664], [3.678, 1.673, 22.319], [2.475, 3.48, 20.718], [3.632, 6.928, 24.271], [2.216, 1.727, 18.762], [9.073, 8.858, 20.191], [11.323, 3.538, 16.985], [10.18, 5.172, 23.919], [6.54, -0.236, 16.711], [8.884, 3.425, 24.293], [8.934, 8.683, 22.338], [1.28, 3.647, 19.08], [0.832, -0.077, 24.34], [10.564, 5.347, 19.093], [7.52, -0.073, 22.823], [5.264, 8.61, 18.625], [6.405, 1.676, 22.529], [7.515, 6.927, 22.82], [5.217, 5.398, 18.466], [3.622, 6.495, 16.094], [5.789, 5.522, 14.346], [9.921, 3.408, 14.505], [9.694, 5.856, 15.921], [0.445, 8.896, 12.119], [4.338, 8.984, 16.131], [1.449, 6.86, 17.49], [7.534, 1.712, 18.682], [11.347, 8.818, 15.468], [7.645, 5.08, 18.727], [10.926, 0.493, 17.195], [9.805, 4.081, 16.115], [3.325, 2.3, 16.294], [7.12, 1.789, 14.83], [9.261, 0.201, 14.872], [9.451, 5.018, 12.511], [10.581, 8.563, 18.955], [10.935, 0.037, 15.454], [4.721, 0.541, 14.372], [8.41, 8.423, 16.186]]}, "run_times": ["melt and quench of 2 cells with the learned potential PET-MAD, 64 runs (164 atoms): 1,806 to 5,911 s each on 4 vCPUs (AMD EPYC, Intel Xeon).", "r²SCAN relaxation, 127 runs (164 atoms): 127 to 850 s each on 16 vCPUs (AMD EPYC, Intel Xeon).", "HSE06 single point, 4 runs (164 atoms): 457 to 719 s each on 16 vCPUs (AMD EPYC)."]}